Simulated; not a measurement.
{"subject": "A step of wet etching: the Si–Si bond of Si(OH)₃–Si(SiH₃)₂GeH₃, attacked in water by OH⁻, with 3 further water molecules", "context": "The cluster is a free molecule that stands for one site of SiGe, with no lattice to hold it. The etchant is met in TMAH, KOH and ammonia baths. Clusters and etchants are crossed systematically, so this needn't be a workable etch, and one step's rate isn't a film's etch rate.", "cluster_smiles": "O[Si:1](O)(O)[Si:2]([SiH3])([SiH3])[GeH3]", "etchant_smiles": "[OH-:3]", "numbered_atoms": "1 is the centre, 2 leaves it, and 3 or an atom like it attacks. Protons on N, O, S and halogens are free to move, so the names are of the starting forms.", "total_charge": -1, "method": {"search": "A learned potential (OrbMol-v2), with a correction for the solvent that we fitted to DFT, searched at random for the complexes, intermediates and saddles, with protons passing directly or by way of the other molecules. It kept only paths on which the named etchant breaks the named bond, though a water may bind the centre too, and which leave the cluster's other bonds whole. So an attack by another of the molecules, on another bond or on a capping group may be faster. Most of that search ran on a quicker network that we taught to copy the potential, which then refined the lowest. All structures are closed shells, so no path by way of radicals, or of the solid's own electrons and holes, was searched.", "structures_and_vibrations": "B3LYP-D4 in PySCF, in a C-PCM continuum of water with SMD's radii (but at least 2 Å for metals), then converged the lowest candidates, followed each saddle downhill to both its ends by relaxations in short steps, and gave the vibrations, by differences of its forces. Its basis is def2-SVP on H to F, and def2-TZVP on heavier atoms without the main groups' f functions, with diffuse functions on N, chalcogens and halogens. Every structure, vibration and energy here is from DFT or beyond. ", "energies": "Final energies are single points by PySCF, in the def2-TZVPD basis with density fitting, in SMD's continuum of water at 25 °C, with SMD18's radii for Br and I and at least 2 Å for each metal. Elements past Kr have def2's scalar-relativistic core potentials, and there is no other relativity, no spin–orbit coupling and no counterpoise correction. The second continuum is C-PCM, with 1.2 times the van der Waals radii (1.32 Å for H, and at least 2.4 Å for metals) and no surface tensions. The values in a vacuum are on the same structures. There most ions with two or more negative charges don't bind their last electrons, which only the basis holds in. CCSD(T) is a composite estimate of its basis limit in a vacuum, with ωB97M-V's solvation energy added: Hartree–Fock in quadruple zeta, MP2's correlation extrapolated from triple and quadruple zeta (both by PySCF), and Psi4's DLPNO-CCSD(T) less its local MP2 in triple zeta, with its normal cut-offs, but for a tight one on pairs and looser ones on triples. The bases are jun-cc-pV(n+d)Z for H, B to F and Al to Cl, cc-pwCVnZ for the d block, and aug-cc-pwCVnZ less its highest diffuse shell for the heavier p block, with core potentials from Cu on. The d block's outer cores and the heavier p block's d shells are correlated, and other cores are frozen. On 14 small reactions of ours, the local approximation was 0.014 eV (0.6% of their mean size) from canonical CCSD(T) on average, and at most 0.04 eV (3%), and bound every complex a little too weakly.", "charges_and_bond_orders": "Charges, Wiberg's bond orders (both in intrinsic atomic orbitals) and frontier levels are ωB97M-V's in SMD. Atoms are numbered by their lines in that point's own structure, and angles are in degrees.", "free_energies": "A free energy adds to each method's energy the zero-point and thermal terms of a rigid rotor and harmonic oscillator, with Grimme's free-rotor entropy for soft modes, at 1 mol/L. Each state is the lowest arrangement that was found for it, with no symmetry number or entropy of conformers, so values are for one bond. Changes of conformer and of hydrogen bonds, the moves of protons away from an intermediate's centre or within the reactants' and products' complexes, and a metal's uptake of water are all taken to be fast.", "barriers_and_rates": "The barrier is the largest rise in free energy along the path, from the separate reactants, their complex, or any intermediate that is reached before that rise's top. B3LYP-D4, with estimated thermal terms, judges which minima off the path are so reached. But where such a minimum seemed deep enough to raise the barrier, and its way in lay within about 30 kJ/mol of that top, ωB97M-V at 25 °C settles it for all methods. Every method's barrier is along the path that is lowest by ωB97M-V, which needn't be its own lowest. Rates are Eyring's, with no tunnelling or recrossing. The continuum is that of pure water at 25 °C at every temperature, which is a rough stand-in for a hot or concentrated bath, and its own entropy is counted in the energy. Bringing molecules together costs a gas's entropy here, so a barrier from the separate reactants probably grows too fast with temperature, by roughly 15 kJ/mol in 100 K, and these rates give no reliable activation energy."}, "known_errors": "These calculations missed their check against measurements, in every method. On 31 measured rates of molecules in water, ωB97M-V's barriers are 13 kJ/mol (17%) off on average, which is over a hundredfold in rate. It orders 49 of 53 clearly different pairs of molecules' rates rightly, but its differences are about as far off as the measured ones are large. Against 19 etch rates of Si, Ge and their compounds, each taken as one site's barrier, it's 27 kJ/mol (30%) off, and orders only 16 of 21 clear pairs rightly, so it doesn't predict selectivities. Its 22 activation energies are 30 kJ/mol (51%) too low on average. No molecule tested an oxidation, fluoride's attack on Si, or any bond of Si or Ge but Si–O, and nothing tested HfO₂, ZrO₂, a low-k film or any III–V compound but AlN. For Si–Si and Si–H bonds, ωB97M-V's barriers are 4 kJ/mol (5%) off on average against five etch rates of silicon, in baths with no oxidant. Water's own path also runs in such a bath, so a barrier above water's doesn't mean that this etchant slows the step. In our own tests, three new searches in place of the one, with an earlier and less thorough way of following them up, moved 102 barriers by 4 kJ/mol (6%) on average, 13 of them by over 10, and by at most 26. Converging and vibrating the structures again in a triple-zeta basis on every atom moved 21 smaller cases' barriers by 1.2 kJ/mol (1.4%) on average, and by at most 4. The forces leave out the grid's response. Adding it, on a finer grid, moved 34 structures' free energies by 0.3 kJ/mol on average (0.4% of a typical barrier), and by at most 3.", "separate_reactants": {"about": "The zero of every level is the cluster alone at 1 mol/L, and the etchant together with its waters at 1 mol/L, each in the continuum.", "cluster": {"centre": "Si2", "centre's_charge": 1.59, "centre's_neighbours": [{"atoms": "Si2–Si5", "group": "Si(Ge)(Si)(Si), which leaves", "length_ang": 2.332, "bond_order": 0.88, "charge": -0.25}, {"atoms": "Si2–O1", "group": "OH", "length_ang": 1.649, "bond_order": 0.74, "charge": -0.91, "hydrogen_bonds_accepted": 0, "angle_from_the_leaving_atom": 113}, {"atoms": "Si2–O3", "group": "OH", "length_ang": 1.649, "bond_order": 0.74, "charge": -0.91, "hydrogen_bonds_accepted": 0, "angle_from_the_leaving_atom": 114}, {"atoms": "Si2–O4", "group": "OH", "length_ang": 1.649, "bond_order": 0.76, "charge": -0.91, "hydrogen_bonds_accepted": 0, "angle_from_the_leaving_atom": 106}], "highest_filled_eV": -9.617, "lowest_empty_eV": 0.72}, "etchant_with_its_waters": {"molecules": "OH⁻ + 3 H₂O", "highest_filled_eV": -9.85}}, "mechanism": "associative: the centre takes a new group, and the bond breaks afterwards", "lowest_path_found": [{"point": "the reactants' complex", "molecules": "GeSi₄H₁₁O₃⁻ + 4 H₂O", "free_energy_at_25_C_kJ_per_mol": {"ωB97M-V": -21.9, "PBE0-D3(BJ)": -26.2, "r²SCAN-D4": -28.9, "LC-ωPBE-D3(BJ)": -15.7, "ωB97M-V in C-PCM": -21.0}, "energy_without_thermal_terms_by_ωB97M-V_kJ_per_mol": -104.1, "centre": "Si2", "centre's_charge": 1.59, "centre's_neighbours": [{"atoms": "Si2–Si5", "group": "Si(Ge)(Si)(Si), which leaves", "length_ang": 2.361, "bond_order": 0.79, "charge": -0.29}, {"atoms": "Si2–O1", "group": "O", "length_ang": 1.595, "bond_order": 0.94, "charge": -1.08, "hydrogen_bonds_accepted": 2, "angle_from_the_leaving_atom": 109}, {"atoms": "Si2–O3", "group": "OH", "length_ang": 1.66, "bond_order": 0.72, "charge": -0.94, "hydrogen_bonds_accepted": 0, "angle_from_the_leaving_atom": 108}, {"atoms": "Si2–O4", "group": "OH", "length_ang": 1.66, "bond_order": 0.72, "charge": -0.94, "hydrogen_bonds_accepted": 0, "angle_from_the_leaving_atom": 108}], "imaginary_modes_counted_as_real_per_cm": ["24i"]}, {"point": "saddle 1", "what": "Between the two ends of its descents, Si2–O9 forms and H13 moves from O9 to O1.", "unstable_mode_per_cm": "189i", "that_mode_mostly_changes": ["Si2–O9"], "free_energy_at_25_C_kJ_per_mol": {"ωB97M-V": 32.8, "PBE0-D3(BJ)": 38.6, "r²SCAN-D4": 30.3, "LC-ωPBE-D3(BJ)": 41.1, "ωB97M-V in C-PCM": 30.2}, "energy_without_thermal_terms_by_ωB97M-V_kJ_per_mol": -47.8, "centre": "Si2", "centre's_charge": 1.56, "centre's_neighbours": [{"atoms": "Si2–Si5", "group": "Si(Ge)(Si)(Si), which leaves", "length_ang": 2.342, "bond_order": 0.85, "charge": -0.22}, {"atoms": "Si2–O1", "group": "OH", "length_ang": 1.665, "bond_order": 0.73, "charge": -0.91, "hydrogen_bonds_accepted": 0, "angle_from_the_leaving_atom": 118}, {"atoms": "Si2–O3", "group": "OH", "length_ang": 1.698, "bond_order": 0.65, "charge": -0.94, "hydrogen_bonds_accepted": 0, "angle_from_the_leaving_atom": 102}, {"atoms": "Si2–O4", "group": "OH", "length_ang": 1.663, "bond_order": 0.73, "charge": -0.9, "hydrogen_bonds_accepted": 1, "angle_from_the_leaving_atom": 117}, {"atoms": "Si2–O9", "group": "OH", "length_ang": 2.357, "bond_order": 0.22, "charge": -0.9, "hydrogen_bonds_accepted": 2, "angle_from_the_leaving_atom": 83}]}, {"point": "intermediate 1", "what": "an adduct", "molecules": "GeSi₄H₁₃O₄⁻ + 3 H₂O", "free_energy_at_25_C_kJ_per_mol": {"ωB97M-V": 3.5, "PBE0-D3(BJ)": 10.7, "r²SCAN-D4": 7.1, "LC-ωPBE-D3(BJ)": 11.1, "ωB97M-V in C-PCM": 7.8}, "energy_without_thermal_terms_by_ωB97M-V_kJ_per_mol": -80.5, "centre": "Si2", "centre's_charge": 1.6, "centre's_neighbours": [{"atoms": "Si2–Si5", "group": "Si(Ge)(Si)(Si), which leaves", "length_ang": 2.378, "bond_order": 0.78, "charge": -0.25}, {"atoms": "Si2–O1", "group": "OH", "length_ang": 1.698, "bond_order": 0.69, "charge": -0.92, "hydrogen_bonds_accepted": 0, "angle_from_the_leaving_atom": 118}, {"atoms": "Si2–O3", "group": "OH", "length_ang": 1.781, "bond_order": 0.53, "charge": -0.9, "hydrogen_bonds_accepted": 1, "angle_from_the_leaving_atom": 92}, {"atoms": "Si2–O4", "group": "OH", "length_ang": 1.699, "bond_order": 0.67, "charge": -0.88, "hydrogen_bonds_accepted": 1, "angle_from_the_leaving_atom": 118}, {"atoms": "Si2–O9", "group": "OH", "length_ang": 1.811, "bond_order": 0.53, "charge": -0.91, "hydrogen_bonds_accepted": 1, "angle_from_the_leaving_atom": 92}]}, {"point": "saddle 2", "what": "Between the two ends of its descents, Si2–Si5 breaks.", "unstable_mode_per_cm": "89i", "that_mode_mostly_changes": ["Si2–Si5"], "free_energy_at_25_C_kJ_per_mol": {"ωB97M-V": -0.9, "PBE0-D3(BJ)": 9.3, "r²SCAN-D4": 5.8, "LC-ωPBE-D3(BJ)": 24.9, "ωB97M-V in C-PCM": -6.3}, "energy_without_thermal_terms_by_ωB97M-V_kJ_per_mol": -80.9, "note": "By ωB97M-V, with the thermal terms, it lies under a neighbouring minimum, and so is no barrier from that side.", "centre": "Si2", "centre's_charge": 1.8, "centre's_neighbours": [{"atoms": "Si2–Si5", "group": "Si(Ge)(Si)(Si), which leaves", "length_ang": 2.929, "bond_order": 0.34, "charge": -0.4}, {"atoms": "Si2–O1", "group": "OH", "length_ang": 1.67, "bond_order": 0.7, "charge": -0.88, "hydrogen_bonds_accepted": 1, "angle_from_the_leaving_atom": 85}, {"atoms": "Si2–O3", "group": "OH", "length_ang": 1.67, "bond_order": 0.69, "charge": -0.88, "hydrogen_bonds_accepted": 1, "angle_from_the_leaving_atom": 81}, {"atoms": "Si2–O4", "group": "OH", "length_ang": 1.661, "bond_order": 0.73, "charge": -0.91, "hydrogen_bonds_accepted": 0, "angle_from_the_leaving_atom": 81}, {"atoms": "Si2–O10", "group": "OH", "length_ang": 1.7, "bond_order": 0.65, "charge": -0.9, "hydrogen_bonds_accepted": 1, "angle_from_the_leaving_atom": 177}], "other_imaginary_modes_counted_as_real_per_cm": ["7i"]}, {"point": "intermediate 2", "what": "an intermediate with the bond broken and a new group on the centre", "molecules": "SiH₄O₄ + GeSi₃H₉⁻ + 3 H₂O", "free_energy_at_25_C_kJ_per_mol": {"ωB97M-V": -62.2, "PBE0-D3(BJ)": -55.8, "r²SCAN-D4": -60.5, "LC-ωPBE-D3(BJ)": -35.3, "ωB97M-V in C-PCM": -69.2}, "energy_without_thermal_terms_by_ωB97M-V_kJ_per_mol": -136.7, "centre": "Si2", "centre's_charge": 1.94, "centre's_neighbours": [{"atoms": "Si2–Si5", "group": "Si(Ge)(Si)(Si), which leaves", "length_ang": 4.347, "bond_order": 0, "charge": -0.51}, {"atoms": "Si2–O1", "group": "OH", "length_ang": 1.643, "bond_order": 0.74, "charge": -0.93, "hydrogen_bonds_accepted": 0, "angle_from_the_leaving_atom": 45}, {"atoms": "Si2–O3", "group": "OH", "length_ang": 1.638, "bond_order": 0.75, "charge": -0.95, "hydrogen_bonds_accepted": 0, "angle_from_the_leaving_atom": 92}, {"atoms": "Si2–O4", "group": "OH", "length_ang": 1.627, "bond_order": 0.77, "charge": -0.95, "hydrogen_bonds_accepted": 0, "angle_from_the_leaving_atom": 84}, {"atoms": "Si2–O9", "group": "OH", "length_ang": 1.639, "bond_order": 0.74, "charge": -0.92, "hydrogen_bonds_accepted": 0, "angle_from_the_leaving_atom": 151}]}, {"point": "saddle 3", "what": "Between the two ends of its descents, H14 moves from O3 to Si5.", "unstable_mode_per_cm": "1391i", "that_mode_mostly_changes": ["O3–H14", "Si5–H14"], "free_energy_at_25_C_kJ_per_mol": {"ωB97M-V": -36.9, "PBE0-D3(BJ)": -35.2, "r²SCAN-D4": -49.2, "LC-ωPBE-D3(BJ)": -20.3, "ωB97M-V in C-PCM": -38.4}, "energy_without_thermal_terms_by_ωB97M-V_kJ_per_mol": -95.2, "centre": "Si2", "centre's_charge": 1.91, "centre's_neighbours": [{"atoms": "Si2–Si5", "group": "Si(Ge)(Si)(Si), which leaves", "length_ang": 3.941, "bond_order": 0, "charge": -0.3}, {"atoms": "Si2–O1", "group": "OH", "length_ang": 1.651, "bond_order": 0.72, "charge": -0.92, "hydrogen_bonds_accepted": 0, "angle_from_the_leaving_atom": 81}, {"atoms": "Si2–O3", "group": "OH", "length_ang": 1.618, "bond_order": 0.8, "charge": -0.97, "hydrogen_bonds_accepted": 2, "angle_from_the_leaving_atom": 48}, {"atoms": "Si2–O4", "group": "OH", "length_ang": 1.639, "bond_order": 0.76, "charge": -0.95, "hydrogen_bonds_accepted": 0, "angle_from_the_leaving_atom": 91}, {"atoms": "Si2–O9", "group": "OH", "length_ang": 1.649, "bond_order": 0.73, "charge": -0.92, "hydrogen_bonds_accepted": 0, "angle_from_the_leaving_atom": 156}], "other_changing_bonds": [{"atoms": "O3–H14", "length_ang": 1.285, "bond_order": 0.35}, {"atoms": "Si5–H14", "length_ang": 1.811, "bond_order": 0.56}], "other_imaginary_modes_counted_as_real_per_cm": ["17i"]}, {"point": "the products' complex", "molecules": "SiH₃O₄⁻ + GeSi₃H₁₀ + 3 H₂O", "free_energy_at_25_C_kJ_per_mol": {"ωB97M-V": -107.8, "PBE0-D3(BJ)": -85.9, "r²SCAN-D4": -102.1, "LC-ωPBE-D3(BJ)": -91.7, "ωB97M-V in C-PCM": -101.0}, "energy_without_thermal_terms_by_ωB97M-V_kJ_per_mol": -176.0, "centre": "Si2", "centre's_charge": 1.87, "centre's_neighbours": [{"atoms": "Si2–Si5", "group": "SiH(Ge)(Si)(Si), which leaves", "length_ang": 4.228, "bond_order": 0, "charge": 0.04}, {"atoms": "Si2–O1", "group": "OH", "length_ang": 1.669, "bond_order": 0.69, "charge": -0.93, "hydrogen_bonds_accepted": 0}, {"atoms": "Si2–O3", "group": "OH", "length_ang": 1.648, "bond_order": 0.72, "charge": -0.95, "hydrogen_bonds_accepted": 0}, {"atoms": "Si2–O4", "group": "OH", "length_ang": 1.666, "bond_order": 0.69, "charge": -0.94, "hydrogen_bonds_accepted": 0}, {"atoms": "Si2–O9", "group": "O", "length_ang": 1.586, "bond_order": 0.97, "charge": -1.09, "hydrogen_bonds_accepted": 2}]}], "barrier": {"at_25_C_kJ_per_mol": {"ωB97M-V": 54.7, "PBE0-D3(BJ)": 64.7, "r²SCAN-D4": 59.2, "LC-ωPBE-D3(BJ)": 56.7, "ωB97M-V in C-PCM": 51.2}, "range_over_the_methods_kJ_per_mol": 13.5, "that_range_as_percent_of_ωB97M-V's_barrier": 25, "by_ωB97M-V_it_runs": "from the reactants' complex to saddle 1", "its_parts_by_ωB97M-V_kJ_per_mol": {"energy_in_a_vacuum": 57.5, "the_continuum": -1.3, "zero_point_energy": -3.0, "thermal_enthalpy": -1.6, "minus_T_times_entropy": 3.0}, "the_same_rise_by_the_structures'_B3LYP-D4_kJ_per_mol": 68.4}, "rates": [{"celsius": 25, "barrier_by_ωB97M-V_kJ_per_mol": 54.7, "log10_of_the_rate_per_second_with_1_mol_per_L_of_etchant": {"ωB97M-V": 3.2, "PBE0-D3(BJ)": 1.4, "r²SCAN-D4": 2.4, "LC-ωPBE-D3(BJ)": 2.9, "ωB97M-V in C-PCM": 3.8}, "log10_of_the_dilute_rate_constant_from_the_separate_reactants_by_ωB97M-V_L_per_mol_s": 7.0}, {"celsius": 80, "barrier_by_ωB97M-V_kJ_per_mol": 55.1, "log10_of_the_rate_per_second_with_1_mol_per_L_of_etchant": {"ωB97M-V": 4.7, "PBE0-D3(BJ)": 3.2, "r²SCAN-D4": 4.1, "LC-ωPBE-D3(BJ)": 4.4, "ωB97M-V in C-PCM": 5.2}}], "net_reaction": {"about": "That bond's reaction with the neutral reagent, between separate molecules in the continuum with no explicit water, each at 1 mol/L but for water, which is pure. Against eight measured equilibria, ωB97M-V's net reactions are 28 kJ/mol (109%) too favourable for the four in which HF replaces a borate's OH, and 6 (47%) off on average for the rest.", "smiles": "O + O[Si](O)(O)[Si]([SiH3])([SiH3])[GeH3] >> O[Si](O)(O)O + [SiH3][SiH]([SiH3])[GeH3]", "free_energy_at_25_C_kJ_per_mol": {"ωB97M-V": -115.3, "PBE0-D3(BJ)": -95.5, "r²SCAN-D4": -110.4, "LC-ωPBE-D3(BJ)": -99.5, "CCSD(T)": -113.1, "ωB97M-V in C-PCM": -119.5}, "energy_without_thermal_terms_by_ωB97M-V_kJ_per_mol": -92.8}, "starts_in_the_search": 9077, "series": ["Si(OH)₃ bound to a larger piece of Si or SiGe, in which what changes is the group that leaves", "Si(OH)₃–Si(SiH₃)₂GeH₃ with each etchant"], "structures_ang": {"the separate cluster": ["O -0.072 -0.999 -2.744", "Si -0.601 0.188 -1.729", "O -2.232 0.014 -1.905", "O -0.088 1.682 -2.201", "Si 0.145 -0.071 0.465", "Si -0.817 1.595 1.802", "Si 2.479 0.127 0.483", "Ge -0.511 -2.241 1.233", "H 0.883 -1.128 -2.843", "H -2.814 0.622 -1.426", "H -0.296 1.999 -3.095", "H -0.419 1.421 3.224", "H -0.378 2.942 1.352", "H -2.300 1.531 1.718", "H 3.085 -0.851 -0.460", "H 2.890 1.495 0.069", "H 3.021 -0.135 1.843", "H -2.045 -2.389 1.180", "H 0.118 -3.336 0.347", "H -0.048 -2.464 2.687"], "the reactants' complex": ["O 0.074 1.527 -1.338", "Si 0.511 -0.007 -1.368", "O -0.213 -0.910 -2.558", "O 2.119 -0.261 -1.694", "Si 0.015 -1.008 0.712", "Si 0.547 -3.287 0.733", "Si -2.260 -0.812 1.232", "Ge 1.209 0.016 2.517", "O -2.477 2.030 -1.569", "O 3.691 1.393 -0.149", "O -2.918 -0.412 -2.693", "O 1.589 3.121 0.074", "H -1.485 1.866 -1.444", "H -1.193 -0.797 -2.636", "H 2.745 0.284 -1.156", "H -0.219 -4.023 -0.311", "H 0.245 -3.927 2.043", "H 1.996 -3.496 0.457", "H -3.109 -1.494 0.216", "H -2.577 -1.417 2.556", "H -2.677 0.616 1.280", "H 2.738 -0.128 2.343", "H 0.891 1.525 2.625", "H 0.842 -0.629 3.875", "H -2.839 2.094 -0.673", "H 2.987 2.079 -0.004", "H 3.789 0.959 0.713", "H -3.382 -0.975 -2.055", "H -2.875 0.482 -2.261", "H 0.964 2.525 -0.456", "H 1.269 3.067 0.987"], "saddle 1": ["O -0.309 2.151 -1.007", "Si -0.479 1.146 0.310", "O -0.512 2.424 1.428", "O -1.975 0.493 0.627", "Si 1.400 -0.074 0.991", "Si 2.188 0.711 3.055", "Si 3.123 0.271 -0.555", "Ge 1.053 -2.432 1.184", "O -0.497 -0.435 -1.438", "O -3.865 1.409 -1.365", "O -2.235 0.205 -3.292", "O -2.272 -2.032 -0.508", "H -0.269 1.611 -1.813", "H -0.774 2.181 2.326", "H -2.146 -0.424 0.310", "H 2.650 2.123 2.956", "H 3.332 -0.104 3.551", "H 1.119 0.660 4.091", "H 4.378 -0.416 -0.142", "H 3.426 1.722 -0.699", "H 2.739 -0.250 -1.895", "H 2.193 -3.083 2.000", "H 1.013 -3.119 -0.197", "H -0.275 -2.750 1.907", "H 0.358 -0.755 -1.756", "H -3.345 1.024 -2.108", "H -3.316 1.199 -0.584", "H -1.823 0.852 -3.883", "H -1.512 -0.048 -2.628", "H -1.884 -2.702 0.074", "H -1.483 -1.557 -0.944"], "intermediate 1": ["O -2.120 -0.065 -2.364", "Si -1.457 0.085 -0.808", "O -1.488 -1.689 -0.653", "O -2.398 0.145 0.604", "Si 0.911 0.140 -0.588", "Si 2.011 -1.672 -1.586", "Si 1.961 2.065 -1.416", "Ge 1.582 0.074 1.714", "O -1.564 1.892 -0.861", "O -0.539 -3.246 1.304", "O -0.893 3.285 1.374", "O -1.923 -1.360 2.885", "H -2.314 0.780 -2.794", "H -1.313 -2.134 -1.494", "H -2.603 1.050 0.879", "H 1.639 -1.808 -3.024", "H 1.673 -2.960 -0.921", "H 3.492 -1.520 -1.532", "H 1.696 3.256 -0.562", "H 3.440 1.896 -1.490", "H 1.489 2.401 -2.790", "H 0.675 0.954 2.607", "H 3.027 0.601 1.892", "H 1.552 -1.354 2.304", "H -1.160 2.308 -1.636", "H -0.846 -2.664 0.554", "H 0.402 -3.038 1.405", "H -0.298 2.692 1.858", "H -1.110 2.786 0.544", "H -2.113 -0.797 2.100", "H -1.412 -2.101 2.494"], "saddle 2": ["O 1.830 0.045 0.976", "Si 1.569 -0.565 -0.556", "O 0.733 0.374 -1.655", "O 1.520 -2.216 -0.729", "Si -1.153 -1.069 0.400", "Si -1.624 -3.115 1.451", "Si -2.712 -1.139 -1.349", "Ge -2.315 0.422 1.896", "O -0.518 2.694 -0.753", "O 3.109 -0.217 -1.186", "O 3.581 2.570 -1.344", "O 1.779 2.924 0.826", "H 1.088 -0.104 1.582", "H 1.303 0.759 -2.343", "H 2.291 -2.585 -1.194", "H -1.205 -4.278 0.609", "H -0.878 -3.268 2.738", "H -3.058 -3.370 1.795", "H -2.305 -2.110 -2.412", "H -2.827 0.183 -2.037", "H -4.112 -1.519 -0.981", "H -1.538 0.665 3.221", "H -3.745 -0.001 2.340", "H -2.503 1.843 1.286", "H -0.189 1.826 -1.078", "H 3.493 1.593 -1.361", "H 3.863 -0.581 -0.699", "H -1.273 2.477 -0.182", "H 2.990 2.828 -0.602", "H 1.875 1.969 1.019", "H 0.933 2.964 0.324"], "intermediate 2": ["O 2.699 0.073 0.329", "Si 2.458 0.223 1.947", "O 1.876 -1.177 2.565", "O 1.514 1.490 2.336", "Si -0.136 -0.038 -1.531", "Si -2.449 -0.442 -1.592", "Si 0.224 -0.080 -3.851", "Ge -0.285 2.358 -1.286", "O 3.902 0.580 2.634", "O -1.914 -1.437 2.318", "O -1.135 1.187 2.380", "O 0.190 -2.445 0.847", "H 1.898 -0.101 -0.225", "H 1.305 -1.729 1.977", "H -2.718 -1.477 1.778", "H -3.252 0.378 -2.555", "H -3.093 -0.219 -0.260", "H -2.757 -1.864 -1.942", "H -0.723 0.724 -4.686", "H 0.153 -1.469 -4.406", "H 1.586 0.417 -4.222", "H -0.913 3.136 -2.482", "H 1.095 3.036 -1.054", "H -1.145 2.788 -0.061", "H 0.319 -3.342 0.502", "H -1.430 1.580 1.542", "H -1.226 -1.893 1.780", "H -1.425 0.240 2.339", "H 0.525 1.356 2.361", "H 4.650 -0.010 2.462", "H 0.208 -1.844 0.058"], "saddle 3": ["O 1.790 1.857 -1.801", "Si 1.531 2.177 -0.202", "O 0.024 1.836 0.280", "O 2.641 1.359 0.684", "Si -0.691 -1.060 -0.538", "Si -1.952 -1.434 -2.482", "Si -1.652 -2.472 1.071", "Ge 1.400 -2.151 -1.014", "O 1.839 3.797 -0.161", "O 1.768 -0.336 2.602", "O -0.513 1.161 2.844", "O -2.128 2.938 -0.974", "H 1.909 0.927 -2.045", "H -0.340 0.650 -0.057", "H 2.325 0.727 1.382", "H -3.342 -0.906 -2.348", "H -2.087 -2.870 -2.869", "H -1.352 -0.740 -3.660", "H -3.005 -1.997 1.489", "H -1.827 -3.890 0.637", "H -0.820 -2.514 2.310", "H 2.279 -1.298 -1.970", "H 2.249 -2.350 0.270", "H 1.297 -3.552 -1.675", "H -1.333 2.566 -0.515", "H 0.884 0.076 2.772", "H 1.578 -1.186 2.177", "H -1.360 0.691 2.826", "H -0.376 1.481 1.914", "H 1.642 4.264 0.663", "H -2.379 2.250 -1.608"], "the products' complex": ["O -2.793 0.251 0.773", "Si -1.725 0.187 2.054", "O -0.984 -1.285 2.037", "O -2.737 0.042 3.370", "Si 0.501 -0.453 -1.483", "Si -0.430 -2.587 -1.220", "Si 2.649 -0.621 -2.404", "Ge -0.911 0.851 -2.906", "O -0.745 1.433 2.089", "O -0.857 3.263 0.191", "O 1.758 -1.392 2.047", "O 1.838 1.304 2.246", "H -2.477 0.670 -0.041", "H 0.002 -1.323 2.031", "H -3.357 0.771 3.512", "H -1.867 -2.516 -0.853", "H 0.293 -3.385 -0.197", "H -0.326 -3.307 -2.519", "H 3.255 0.726 -2.583", "H 3.545 -1.422 -1.528", "H 2.584 -1.283 -3.734", "H -0.332 2.267 -3.114", "H -2.319 0.998 -2.288", "H -1.064 0.185 -4.289", "H 0.594 0.242 -0.177", "H -0.816 2.549 0.897", "H -0.278 2.947 -0.517", "H 2.094 -1.769 2.874", "H 1.907 -0.412 2.130", "H 0.825 1.369 2.177", "H 2.173 1.699 1.428"]}, "run_times": ["search by a learned potential (OrbMol-v2) plus a model of solvation (31 atoms): 841 s on 32 vCPUs (Intel Xeon).", "convergence of saddles, with the descents to their ends, by B3LYP-D4 in C-PCM water, in PySCF, 3 runs (31 atoms): 965 to 1,444 s each on 16 vCPUs (AMD EPYC, Intel Xeon).", "relaxation of the lowest candidates by B3LYP-D4 in C-PCM water, in PySCF, 5 runs (31 atoms): 106 to 861 s each on 16 vCPUs (AMD EPYC, Intel Xeon).", "vibrations by B3LYP-D4 in C-PCM water, in PySCF, 7 runs (31 atoms): 979 to 1,184 s each on 32 vCPUs (AMD EPYC, Intel Xeon).", "search by a learned potential (OrbMol-v2) plus a model of solvation, 3 runs (11 to 20 atoms): 148 to 298 s each on 16 vCPUs (AMD EPYC).", "relaxation of the lowest candidates by B3LYP-D4 in C-PCM water, in PySCF (20 atoms): 369 s on 8 vCPUs (Intel Xeon).", "vibrations by B3LYP-D4 in C-PCM water, in PySCF, 2 runs (14 to 20 atoms): 124 to 409 s each on 16 vCPUs (AMD EPYC).", "relaxation of the lowest candidates by B3LYP-D4 in C-PCM water, in PySCF, 4 runs (3 to 14 atoms): 17 to 144 s each on 4 vCPUs (AMD EPYC).", "vibrations by B3LYP-D4 in C-PCM water, in PySCF, 3 runs (3 to 11 atoms): 7 to 101 s each on 4 vCPUs (AMD EPYC).", "search by a learned potential (OrbMol-v2) plus a model of solvation, 2 runs (3 to 9 atoms): 10 to 208 s each on 4 vCPUs (AMD EPYC).", "def2-TZVPD single points in PySCF, in four functionals in SMD water, and in ωB97M-V also in C-PCM and a vacuum, 7 runs (31 atoms): 743 to 1,211 s each on 8 vCPUs (AMD EPYC, Intel Xeon).", "def2-TZVPD single points in PySCF, in four functionals in SMD water, and in ωB97M-V also in C-PCM and a vacuum, 5 runs (3 to 20 atoms): 18 to 470 s each on 4 vCPUs (AMD EPYC, Intel Xeon)."]}